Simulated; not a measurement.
{"material": "amorphous SiO₂/largely crystalline HfO₂ with an oxide layer of C, at 3.6×10¹⁴ cations/cm²", "family": "thinner and thicker dipole layers between amorphous silica and largely crystalline hafnia", "design": {"dopant": "C", "codopant": null, "share": 50, "cations": 4}, "added_cations_1e14_per_cm2": {"C": 3.63}, "method": "Learned potentials made this structure. NEP89 quenched the two films, and PET-MAD relaxed them, and then, with every mass set to 25 u, melted the middle of the stack at 5000 K, held it at 3200 K for 4.5 ps, cooled it to 1400 K in 9 ps and then to 100 K, and relaxed it. r²SCAN at 500 eV (PAW, Γ point, dipole correction) then relaxed it for up to 12 steps, towards 0.12 eV/Å. Atoms tagged 0 stayed where the potentials put them, and those tagged 2 moved as one body. The undoped stacks' and crystalline oxides' values were calculated beforehand in the DFT code, with the same PAW files. A threshold shift is the vacuum step of a blank, which is the same stack with a layer of HfO₂, less this stack's. In trials with C alone, at eight cations a cell, no chain of bonds joined the silica to the hafnia in 12 of 16 cells. The shift of such a cell is that of two separate faces with the oxide between them, and not of a bonded gate stack. About half of the carbon was free CO₂. The blank's layer has as many cations as this one. What HSE06 adds to the blank is taken from a blank with eight. No cell was tested for whether bonds still join the silica to the hafnia.", "check_against_measurements": "At this dose the method failed its check. With La, Al and Y, mean shifts from the blank were 0.165 V off, where predicting no shift gives 0.166, though the three came out in the measured order. From the stack with no layer, which wasn't the check's zero, they were 0.05 V off. The measured values were interpolated or scaled from other doses, and the other elements and quantities are unchecked at this one. No measured shift was compared for C.", "limits": "There is no silicon channel, gate metal or fixed charge, and the layer was put at the interface by hand. The potentials have no explicit long-range electrostatics. PET-MAD's energies favour large dipoles more than r²SCAN's do, so it probably exaggerates differences between layers. The slab's free faces can set its gap. The melt's height is fixed by an assumed volume for each oxide, which the added thickness mostly repeats.", "note": "This is one small glass. Its step scatters from glass to glass by 0.6 to 1.2 V, depending on the layer, so only the mean of many is a prediction. A state's shares are as the DFT code divides it among the atoms, and another division would give other shares.", "zero_of_the_shifts": "The blank only adds HfO₂ to HfO₂, which should shift nothing, yet its vacuum step lies 0.21 ± 0.05 V from that of the stack with no layer, for an unknown cause. So the zero of these shifts is unsure by about that much, and those from the blank were mostly more negative than the measured ones.", "r2SCAN": {"vacuum_step_hafnia_less_silica_eV": -1.697, "slab_gap_eV": 3.502, "highest_filled_state_shares": {"Si": 0.01, "O": 0.95, "Hf": 0.01, "C": 0.03}, "lowest_empty_state_shares": {"Si": 0.0, "O": 0.39, "Hf": 0.61, "C": 0.0}, "threshold_shift_V": 0.005, "largest_force_left_eV_per_angstrom": 0.333, "dopants": {"C": {"effective_coordination_number": 2.4, "oxygen_bond_angstrom": 1.219, "share_of_its_oxygens_on_Si": 0.1, "share_of_its_oxygens_on_Hf": 0.4}}, "Si_O_Si_bridges": 46, "oxygens_on_one_Si": 4, "O_O_bonds": 0}, "structure_from_the_learned_potentials": {"cell_angstrom": [10.5, 10.5, 29.0], "elements": "Si Si O O O Si O Si Si O O Si O O Si O O O O O O Si O O Si Si Si Si O O O Si O O O O Si O Si O O O O O Si O O O Si O O Si O Si O O Si O O O Si O Si O O O O O Si O Si O Hf O Hf O O O O O O O O O Hf Hf Hf Hf O O O O O O O Hf Hf Hf O O O O O Hf Hf O O O O Hf O Hf O O O Hf O Hf Hf O Hf O O Hf O O O O Hf Hf Hf O Hf O O O O O Hf O Hf O O O C O C O C O O O O C O O", "tags": "110100111011100001001011010000100110001000000011011111000101111100111011111111111121212121222112112221222221222212122122121212212121112121111222111111111111", "positions_angstrom": [[10.309, 9.201, 14.731], [5.777, 7.549, 9.782], [6.332, 1.3, 5.445], [3.45, 4.68, 12.207], [5.314, 8.679, 8.652], [4.929, 1.329, 6.298], [4.039, 2.2, 11.641], [7.232, 3.517, 10.512], [2.263, 9.332, 13.242], [9.841, 3.925, 7.172], [5.66, 3.972, 10.632], [8.356, 1.2, 11.668], [1.152, 3.499, 11.697], [1.359, 10.039, 5.691], [8.41, 9.022, 7.639], [3.289, 8.158, 5.872], [5.456, 6.79, 6.668], [7.908, 4.087, 11.897], [3.045, 9.826, 7.884], [9.927, 9.384, 7.21], [4.5, 6.663, 10.262], [8.284, 3.799, 7.634], [1.853, 1.167, 10.618], [3.212, 8.398, 14.196], [10.483, 0.13, 6.337], [0.204, 7.494, 12.338], [7.74, 1.018, 6.219], [6.879, 6.454, 7.363], [4.402, 2.863, 6.379], [0.426, 1.409, 7.207], [9.864, 1.637, 11.263], [3.821, 6.833, 6.651], [3.861, 0.31, 5.608], [5.702, 3.525, 13.196], [8.993, 6.099, 16.365], [8.003, 7.577, 7.034], [0.567, 2.962, 7.598], [3.082, 6.84, 8.129], [0.706, 2.311, 10.684], [7.867, 2.301, 7.206], [8.279, 9.181, 9.231], [9.19, 0.723, 5.466], [6.716, 6.516, 8.982], [3.444, 5.372, 6.024], [4.472, 10.071, 8.658], [1.948, 3.514, 7.024], [7.872, 1.804, 13.098], [4.203, 0.008, 10.176], [2.856, 9.693, 6.254], [1.127, 9.987, 14.185], [7.333, 1.879, 10.579], [3.461, 5.825, 9.309], [6.723, 8.104, 10.982], [7.338, 3.338, 13.256], [8.104, 3.951, 9.225], [0.556, 2.949, 9.216], [3.469, 4.04, 6.974], [1.487, 8.481, 12.088], [7.447, 10.14, 7.001], [5.904, 5.694, 16.099], [4.688, 3.639, 11.927], [3.182, 10.448, 12.561], [1.906, 4.929, 11.656], [0.867, 5.999, 12.325], [3.98, 4.497, 8.479], [5.157, 0.792, 7.832], [2.142, 5.448, 10.139], [8.276, 10.096, 11.681], [3.31, 0.84, 11.231], [7.414, 4.981, 6.938], [8.232, 8.746, 10.802], [9.476, 7.772, 11.271], [7.436, 2.157, 19.119], [8.19, 9.432, 17.513], [7.357, 9.098, 19.295], [2.631, 8.883, 16.3], [6.342, 0.348, 19.347], [10.119, 7.854, 13.824], [4.394, 4.444, 17.111], [9.172, 8.519, 19.831], [2.06, 0.275, 19.232], [9.13, 10.304, 14.704], [2.336, 9.557, 23.547], [7.49, 4.156, 18.318], [2.334, 2.872, 22.021], [9.058, 0.445, 16.578], [5.834, 8.121, 22.027], [9.365, 7.544, 17.658], [4.085, 6.718, 21.541], [7.811, 1.817, 17.216], [9.336, 9.553, 23.551], [7.584, 9.24, 21.734], [2.334, 1.496, 23.494], [9.373, 5.916, 19.296], [10.471, 2.694, 15.315], [4.086, 0.207, 23.118], [0.867, 5.721, 19.457], [7.654, 4.746, 16.374], [2.335, 6.747, 23.496], [0.585, 9.24, 21.731], [0.588, 6.719, 21.54], [4.33, 6.676, 17.303], [0.584, 3.99, 21.728], [5.835, 2.873, 22.021], [7.586, 0.206, 23.12], [2.332, 4.305, 23.548], [7.583, 6.72, 21.54], [2.533, 2.749, 19.98], [4.084, 1.469, 21.537], [7.585, 5.456, 23.12], [0.587, 1.468, 21.535], [9.335, 2.872, 22.021], [9.272, 2.465, 19.9], [5.836, 4.301, 23.55], [5.762, 2.895, 19.974], [4.084, 5.456, 23.122], [7.586, 1.468, 21.536], [4.131, 7.079, 19.357], [0.586, 5.456, 23.119], [9.335, 6.743, 23.494], [1.971, 9.066, 18.18], [4.085, 3.991, 21.733], [2.317, 7.901, 19.917], [9.335, 8.122, 22.025], [7.361, 7.178, 18.268], [4.088, 9.243, 21.73], [9.335, 1.492, 23.49], [5.72, 1.406, 15.23], [2.336, 8.123, 22.024], [4.121, 0.572, 19.45], [0.586, 0.207, 23.117], [5.838, 8.011, 20.026], [7.391, 5.766, 19.612], [10.387, 8.876, 16.348], [5.834, 9.55, 23.555], [5.4, 5.418, 19.521], [9.336, 4.303, 23.548], [0.83, 7.212, 18.087], [4.106, 3.777, 19.08], [0.697, 3.937, 18.593], [0.691, 2.059, 19.233], [5.836, 1.491, 23.488], [7.586, 3.991, 21.731], [5.832, 6.742, 23.496], [3.626, 8.832, 15.445], [0.084, 0.937, 17.702], [4.562, 1.422, 15.236], [1.65, 4.204, 14.796], [0.822, 3.442, 15.053], [4.773, 9.108, 15.654], [3.402, 1.453, 15.223], [2.876, 5.404, 19.376], [7.881, 3.919, 14.636], [4.849, 5.61, 16.846], [4.198, 1.935, 18.146], [3.966, 9.19, 18.592]]}, "structure_after_r2SCAN": {"cell_angstrom": [10.5, 10.5, 29.0], "elements": "Si Si O O O Si O Si Si O O Si O O Si O O O O O O Si O O Si Si Si Si O O O Si O O O O Si O Si O O O O O Si O O O Si O O Si O Si O O Si O O O Si O Si O O O O O Si O Si O Hf O Hf O O O O O O O O O Hf Hf Hf Hf O O O O O O O Hf Hf Hf O O O O O Hf Hf O O O O Hf O Hf O O O Hf O Hf Hf O Hf O O Hf O O O O Hf Hf Hf O Hf O O O O O Hf O Hf O O O C O C O C O O O O C O O", "tags": "110100111011100001001011010000100110001000000011011111000101111100111011111111111121212121222112112221222221222212122122121212212121112121111222111111111111", "positions_angstrom": [[10.143, 9.144, 14.642], [5.781, 7.549, 9.782], [6.332, 1.3, 5.445], [3.456, 4.636, 12.221], [5.314, 8.679, 8.652], [4.929, 1.329, 6.298], [4.036, 2.141, 11.703], [7.234, 3.468, 10.499], [2.196, 9.304, 13.293], [9.841, 3.925, 7.172], [5.654, 3.896, 10.642], [8.37, 1.154, 11.636], [1.179, 3.458, 11.689], [1.359, 10.039, 5.691], [8.41, 9.022, 7.639], [3.289, 8.158, 5.872], [5.456, 6.79, 6.668], [7.908, 4.028, 11.888], [3.045, 9.826, 7.884], [9.927, 9.384, 7.21], [4.51, 6.656, 10.265], [8.284, 3.799, 7.634], [1.861, 1.138, 10.608], [3.072, 8.502, 14.425], [10.483, 0.13, 6.337], [0.182, 7.431, 12.276], [7.74, 1.018, 6.219], [6.879, 6.454, 7.363], [4.402, 2.863, 6.379], [0.426, 1.409, 7.207], [9.876, 1.618, 11.259], [3.821, 6.833, 6.651], [3.861, 0.31, 5.608], [5.715, 3.482, 13.216], [9.077, 5.672, 16.624], [8.003, 7.577, 7.034], [0.567, 2.962, 7.598], [3.082, 6.84, 8.129], [0.717, 2.284, 10.672], [7.867, 2.301, 7.206], [8.279, 9.181, 9.231], [9.19, 0.723, 5.466], [6.716, 6.516, 8.982], [3.444, 5.372, 6.024], [4.472, 10.071, 8.658], [1.948, 3.514, 7.024], [7.835, 1.735, 13.059], [4.202, -0.01, 10.186], [2.856, 9.693, 6.254], [0.966, 9.953, 14.127], [7.364, 1.828, 10.531], [3.468, 5.826, 9.309], [6.739, 8.091, 10.981], [7.352, 3.283, 13.25], [8.104, 3.951, 9.225], [0.556, 2.949, 9.216], [3.469, 4.04, 6.974], [1.519, 8.369, 12.145], [7.447, 10.14, 7.001], [6.14, 5.452, 16.325], [4.692, 3.583, 11.949], [3.124, 10.394, 12.581], [1.915, 4.892, 11.657], [0.836, 5.932, 12.326], [3.98, 4.497, 8.479], [5.157, 0.792, 7.832], [2.158, 5.448, 10.155], [8.345, 10.044, 11.68], [3.299, 0.796, 11.257], [7.414, 4.981, 6.938], [8.252, 8.709, 10.781], [9.517, 7.716, 11.146], [7.449, 2.178, 19.252], [8.273, 9.534, 17.611], [7.414, 9.082, 19.35], [2.42, 9.082, 16.492], [6.409, 0.366, 19.323], [9.94, 7.857, 13.67], [4.44, 4.424, 17.256], [9.163, 8.501, 19.98], [2.162, 0.33, 19.619], [9.061, 10.341, 14.807], [2.305, 9.567, 23.642], [7.374, 4.117, 18.562], [2.303, 2.883, 22.116], [9.226, 0.442, 16.679], [5.802, 8.132, 22.122], [9.349, 7.382, 17.577], [4.053, 6.728, 21.636], [8.171, 2.058, 17.286], [9.305, 9.563, 23.647], [7.553, 9.25, 21.829], [2.302, 1.507, 23.589], [9.315, 5.826, 19.446], [10.547, 2.345, 15.652], [4.055, 0.217, 23.214], [0.8, 5.685, 19.549], [7.795, 4.242, 16.534], [2.304, 6.757, 23.592], [0.554, 9.25, 21.826], [0.556, 6.729, 21.635], [4.598, 6.654, 17.391], [0.553, 4.0, 21.824], [5.803, 2.884, 22.116], [7.554, 0.216, 23.215], [2.301, 4.315, 23.643], [7.552, 6.73, 21.636], [2.45, 2.868, 20.104], [4.052, 1.479, 21.632], [7.554, 5.467, 23.215], [0.556, 1.478, 21.631], [9.304, 2.882, 22.116], [9.292, 2.364, 19.998], [5.805, 4.311, 23.645], [5.691, 2.792, 20.071], [4.053, 5.467, 23.217], [7.555, 1.478, 21.632], [4.097, 7.113, 19.403], [0.554, 5.466, 23.214], [9.304, 6.754, 23.589], [1.856, 9.232, 18.434], [4.054, 4.001, 21.828], [2.295, 7.936, 20.029], [9.304, 8.132, 22.12], [7.398, 7.238, 18.308], [4.057, 9.253, 21.825], [9.304, 1.502, 23.585], [5.73, 2.085, 15.86], [2.305, 8.133, 22.119], [4.214, 0.58, 19.559], [0.554, 0.217, 23.212], [5.847, 8.012, 20.093], [7.324, 5.843, 19.693], [10.198, 8.602, 16.176], [5.803, 9.561, 23.65], [5.352, 5.416, 19.68], [9.304, 4.313, 23.643], [0.735, 7.254, 18.243], [4.057, 3.809, 19.198], [0.636, 3.863, 18.68], [0.735, 1.984, 19.374], [5.805, 1.501, 23.584], [7.554, 4.001, 21.826], [5.801, 6.752, 23.591], [3.403, 9.128, 15.624], [0.319, 0.497, 17.926], [4.601, 2.017, 15.583], [1.407, 4.099, 14.984], [0.738, 3.224, 15.316], [4.484, 9.629, 15.778], [3.485, 1.961, 15.269], [2.826, 5.463, 19.342], [7.937, 3.815, 14.633], [5.044, 5.526, 16.99], [4.051, 1.945, 18.27], [3.91, 9.227, 18.686]]}, "run_times": ["melt and quench of 2 cells with the learned potential PET-MAD, 64 runs (156 atoms): 2,138 to 4,787 s each on 4 vCPUs (AMD EPYC, Intel Xeon).", "r²SCAN relaxation, 121 runs (156 atoms): 128 to 679 s each on 16 vCPUs (AMD EPYC, Intel Xeon).", "HSE06 single point, 3 runs (156 atoms): 426 to 552 s each on 16 vCPUs (AMD EPYC)."]}